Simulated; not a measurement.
{"formula": "Li2Ti6O13", "space_group": "C2/m", "property": "point defect", "of": {"defect": "Li on Ti's site", "site": ["Ti", "4i", 0.2295, 0, 0.7711]}, "method": {"name": "HSE06 supercell at one k-point, with the atoms held where r²SCAN left them after a search in PBEsol, and corrected for its size", "program": "VASP 6.6.1, with our DFT code for the band gap and the permittivities, and pydefect 0.10.1 for the correction"}, "notes": ["Each charge's spin was chosen at a k-point that splits degenerate levels, and in PBEsol unless another came close there, so a higher one may be the true one. Only the nearest neighbours are listed, so longer bonds may be left out.", "In such a compound of Ti, HSE06's gap may be too wide as well as too narrow, and the levels' depths err with it.", "The remaining notes are on the crystal's structure and ground state.", "In a wide-gap oxide of Ti, V, Nb, Ta, Mo or W, the gap in r²SCAN is typically 0 to 15% below the measured edge of absorption, by our tests."], "caution": "Some of these results are doubtful; see the notes after them.", "structure": {"cell": {"a": 15.377, "b": 3.743, "c": 9.163, "beta": 99.5}, "sites": [["Li", "4i", 0.049, 0, 0.7527], ["Ti", "4i", 0.115, 0, 0.0939], ["Ti", "4i", 0.167, 0, 0.4354], ["Ti", "4i", 0.2295, 0, 0.7711], ["O", "2a", 0, 0, 0], ["O", "4i", 0.0736, 0, 0.2879], ["O", "4i", 0.1292, 0, 0.6129], ["O", "4i", 0.1584, 0, 0.9049], ["O", "4i", 0.2389, 0, 0.2432], ["O", "4i", 0.2958, 0, 0.5725], ["O", "4i", 0.3531, 0, 0.8878]], "relaxed_in": "r²SCAN", "starting_structure": "a measured one from the Crystallography Open Database"}, "values": {"host_band_gap_eV": 4.63, "stable_charges": null, "transition_levels": [{"charges": "+3/+2", "above_valence_band_eV": 1.0, "below_conduction_band_eV": 3.62}, {"charges": "+2/0", "above_valence_band_eV": null, "below_conduction_band_eV": null}, {"charges": "0/-3", "above_valence_band_eV": null, "below_conduction_band_eV": null}]}, "ground_state": {"method": "r²SCAN", "program": "our DFT code", "energy_above_hull_meV_per_atom": 27, "magnetic_order": "none"}, "notes_on_the_results": {"notes": ["Charges from +3 to −3 were calculated, in a supercell of 63 atoms whose images lie 9.5 Å apart. There, at one mean-value k-point, away from Γ, VASP relaxed 28 defect structures with PBEsol, and then, with r²SCAN, the best at each charge that the defect held. A relaxation stops, often at its first step in the second functional, once it is predicted to gain under 4 meV more in the first or 8 meV in the second, and that gain is counted. One that runs out of steps may have up to 50 meV left. The size correction (after Kumagai and Oba) uses a static permittivity of 15 to 43 by axis. Of three sites it is on the one that is lowest at a charge of −3, by 0.27 and 0.47 eV in PBEsol. Its other charges were started only there, and on another site its levels may differ.", "VASP then ran HSE06 on seven of the defect's structures and on the perfect cell, with the atoms held. Those are the states that were stable in r²SCAN or might become so, and the hybrid hasn't tested any other charge. The valence-band top is the perfect cell's highest level, moved by r²SCAN's step from its k-point to the true top, and the gap of 4.6 eV is HSE06's by our DFT code.", "The study in r²SCAN has these doubts. The closed shell at a charge of +1 came out unstable beside a stable open one, from whose structure it wasn't started. So a lower form or spin of it may have been missed, and its energy and levels aren't settled. The closed shell at a charge of −1 came out unstable beside a stable open one, from whose structure it wasn't started. So a lower form or spin of it may have been missed, and its energy and levels aren't settled. The hybrid ran only on its structures, so a level beside a charge of +1 and −1 isn't settled here either.", "As the Fermi level rises through the gap, the defect's charge seems to go from +3 to +2, then 0, then −3. (+3/+2) lies 1.00 eV above the valence-band top and 3.62 eV below the conduction-band bottom. (+2/0) isn't settled, and came out 1.11 eV above the valence-band top and 3.52 eV below the conduction-band bottom. It takes more than one electron at once (negative U), and there the charge +1 lies 0.18 eV higher. (0/−3) isn't settled, and came out 1.94 eV above the valence-band top and 2.69 eV below the conduction-band bottom. It takes more than one electron at once (negative U), and there the charge −1 lies 0.20 eV higher and −2 lies 0.36 eV higher.", "Counting from the valence-band top, the study from r²SCAN's energies, in the same gap, has (+3/0) at 0.99 eV; (0/−3) at 1.80 eV. Not all of that study's levels are settled.", "At a charge of −3, it has 4 O at 1.90 to 2.14 Å, where Ti had 5 O at 1.77 to 2.02 Å (of which 1 O is now 2.31 Å away). At a charge of 0, with one unpaired electron and 94% of the atoms' spin on two O, it has 5 O at 1.89 to 2.29 Å, where Ti had 5 O at 1.77 to 2.02 Å (of which 1 O is now 2.94 Å away), and lies 0.4 Å off the site, and one O atom has moved 2.5 Å off its site, and two O have formed a bond of 1.34 Å. At a charge of +2, with one unpaired electron and 94% of the atoms' spin on three O, it has 5 O at 1.80 to 2.17 Å, where Ti had 5 O at 1.77 to 2.02 Å (of which 1 O is now 2.41 Å away), and lies 0.5 Å off the site, and one O atom has moved 2.2 Å off its site, and two O have formed a bond of 1.34 Å. At a charge of +3, with two unpaired electrons and 60% of the atoms' spin on two O, it has 4 O at 1.81 to 1.95 Å, where Ti had 5 O at 1.77 to 2.02 Å (of which 2 O are now 2.21 to 2.40 Å away), and lies 0.5 Å off the site, and one O atom has moved 2.2 Å off its site, and two O have formed a bond of 1.35 Å.", "At a charge of +3, HSE06 leaves a force of 1.4 eV/Å, net of any in the perfect cell, on an atom, so that state might gain up to some tenths of an eV by relaxing."], "on_the_method": {"known_error": "This sort of defect wasn't checked systematically, but donors' levels deeper than 0.1 eV were 0.3 eV from measured ones on average, and anion vacancies' 0.5 eV."}}, "run_times": {"this_property": ["Our DFT code, r²SCAN single point (21 atoms, 36 k-points): 12 s on 4 vCPUs (Intel Xeon).", "Our DFT code, HSE06 single point with band energies (21 atoms, 25 k-points, bands at 5 k-points): 92 s on 16 vCPUs (Intel Xeon).", "Our DFT code, r²SCAN single point with band energies (21 atoms, 80 k-points, bands at 4 k-points): 22 s on 4 vCPUs (Intel Xeon).", "Our DFT code, r²SCAN DFPT Γ-point phonons, permittivity and Born charges with their ground state (21 atoms, 36 k-points, further k-points of its own for the field's response): 48 s on 16 vCPUs (AMD EPYC).", "pydefect, finite-size charge corrections, 37 runs: 1 to 5 s each on 4 vCPUs, summing to 1.7 min.", "Its runs, timed or not, include those on the perfect crystal, and the semilocal search for the defect's structures."]}}